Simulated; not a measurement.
{"material": "amorphous Si₇₄Mg₂₆ oxide", "family": "silicate glasses and oxynitrides", "design": {"base": "Si", "second": "Mg", "second_percent": 26, "third": null, "third_percent": 0, "fourth": null, "fourth_percent": 0, "nitrogen": 0}, "nominal_atomic_percent": {"Mg": 9.49, "O": 63.5, "Si": 27.01}, "method": "One cell of this glass, which learned potentials quenched from the melt and DFT then relaxed. One cell's values scatter about the glass's. Springs kept the hot anions from pairing. So fast a quench leaves more disorder than a real glass has, and the composition may really crystallise or unmix. VASP then calculated the cells in r²SCAN+rVV10 at one k-point, without spin. A cell counts as relaxed if no force is over 0.15 eV/Å. A learned potential proposes how the ions follow a strain or a field, and directions in which it slides are pinned. That can leave one cell's modulus a fifth too high. The moduli are Voigt's averages, an upper bound. Neighbours are counted within 1.32 times the cation's usual distance to its three nearest anions, and their means are over the cations. The mean bond length averages each kind of bond's median. The formation energy is from the elements' crystals and molecules, whose runs had their own cutoff and k-meshes, with no correction. The electrons' responses are plain r²SCAN's. The spectrum is of independent electrons on a finer mesh, with the empty bands raised by HSE06's shift. Tauc's line is fitted where α is 30,000 to 200,000 per cm, and no gap is given where it ends well below the cells' lowest transitions. The index is at 633 nm, from ε∞ in a finite field, with that spectrum's dispersion.", "check_against_measurements": {"summary": "Against measurements on dense films and bulk glasses of oxides and oxynitrides, this method's mean error, and its root-mean-square error in a change, were: density 1% low and 5% (45 cases); Young's modulus 18% low and 21% (29 cases); index 1% high and 3% (34 cases); dielectric constant κ 3% low and 37% (76 cases); Tauc gap 13% low and 23% (31 cases, and 1 with no value). Over amorphous materials of all sorts, they were 1% high and 2% for 50 bond lengths, and 1% high and 13% for 53 coordination numbers. No formation energy or thermal conductivity was compared.", "properties": {"density": {"bar": "met", "least_change_taken_as_resolved": "12%"}, "Young's modulus": {"bar": "missed, with an error in a change of 21% (23% among films), against a bar of 11% and 64% for predicting no change", "least_change_taken_as_resolved": "26%"}, "refractive index": {"bar": "missed, with an error in a change of 4.1% among films, against a bar of 3.5% and 19% for predicting no change", "least_change_taken_as_resolved": "7%"}, "dielectric constant κ": {"bar": "missed, with an error in a change of 37% (45% among films), against a bar of 15% and 90% for predicting no change", "least_change_taken_as_resolved": "57%"}, "Tauc gap": {"bar": "missed, with an error in a change of 23%, against a bar of 9% and 39% for predicting no change", "least_change_taken_as_resolved": "26%"}, "mean bond length": {"bar": "missed, with an error in a change of 2.7% among films, against a bar of 2% and 22% for predicting no change", "least_change_taken_as_resolved": "4%"}, "mean coordination number": {"bar": "missed, with an error in a change of 13% (15% among films), against a bar of 10% and 69% for predicting no change", "least_change_taken_as_resolved": "17%"}}}, "atoms_in_the_cell": {"Mg": 10, "O": 64, "Si": 27}, "density_g_per_cm3": 2.574, "youngs_modulus_gpa": 90.731, "mean_coordination": 4.135, "mean_bond_length_angstrom": 1.735, "formation_energy_ev_per_atom": -2.975, "static_dielectric_constant": 5.437, "refractive_index": 1.543, "tauc_gap_ev": 6.558, "bulk_modulus_gpa": 60.436, "shear_modulus_gpa": 36.299, "electronic_dielectric_constant": 2.354, "hse06_gap_between_levels_at_gamma_ev": 5.979, "failures": [], "structure_from_the_learned_potential": {"cubic_cell_side_angstrom": 10.95, "positions_angstrom": {"Mg": [[7.088, 2.65, 4.745], [10.55, 5.756, 0.188], [6.442, 4.917, 2.09], [2.809, 8.58, 9.94], [5.149, 9.414, 7.75], [5.412, 3.571, 9.767], [1.014, 2.69, 10.592], [0.977, 8.283, 1.435], [1.46, 10.908, 0.547], [7.154, 10.566, 5.287]], "O": [[4.508, 6.122, 2.035], [2.045, 3.106, 3.985], [6.292, 5.067, 8.34], [7.184, 9.016, 0.259], [4.938, 8.706, 2.176], [6.243, 4.065, 5.84], [10.843, 2.185, 5.275], [8.015, 0.305, 8.478], [1.926, 3.428, 8.821], [6.465, 8.403, 8.599], [8.287, 8.902, 2.745], [2.226, 1.814, 0.86], [0.182, 6.483, 4.593], [5.999, 0.022, 6.82], [9.778, 9.437, 8.953], [4.205, 3.651, 7.569], [10.523, 7.854, 6.638], [0.038, 6.663, 1.897], [10.216, 0.227, 6.986], [1.031, 10.012, 2.355], [9.76, 8.717, 0.597], [6.397, 0.783, 3.879], [6.678, 4.11, 0.27], [3.357, 1.295, 8.572], [9.789, 2.191, 2.075], [4.191, 0.701, 2.246], [2.803, 7.778, 0.854], [9.178, 4.478, 0.966], [4.162, 4.744, 4.229], [8.642, 4.544, 9.349], [8.513, 7.391, 4.952], [4.104, 3.256, 2.177], [2.099, 5.744, 3.095], [6.361, 8.654, 4.431], [10.263, 10.724, 4.378], [2.052, 6.969, 6.351], [8.391, 9.291, 6.696], [1.142, 4.66, 10.767], [10.546, 4.43, 3.173], [6.263, 2.28, 8.568], [2.209, 2.273, 6.459], [1.193, 8.906, 4.755], [10.542, 7.0, 9.732], [3.817, 4.463, 10.366], [3.921, 7.455, 4.209], [3.532, 8.351, 8.066], [8.632, 0.037, 1.179], [0.985, 9.143, 10.489], [2.482, 6.128, 8.801], [1.775, 0.533, 4.477], [8.547, 2.256, 10.706], [4.463, 6.08, 6.857], [7.074, 6.53, 2.846], [5.104, 7.57, 10.72], [7.537, 6.663, 10.088], [4.308, 10.158, 4.344], [7.834, 3.689, 3.139], [8.356, 6.575, 7.475], [3.213, 10.463, 10.502], [4.32, 2.036, 4.516], [5.457, 10.829, 9.221], [8.341, 1.264, 5.47], [4.648, 1.798, 10.854], [10.85, 1.077, 10.877]], "Si": [[3.185, 6.864, 7.504], [6.487, 0.779, 8.198], [4.843, 8.736, 3.786], [2.414, 4.796, 9.753], [7.592, 7.747, 3.671], [3.633, 3.289, 3.751], [10.487, 8.528, 10.064], [6.583, 7.99, 10.103], [4.144, 0.601, 9.82], [7.725, 5.776, 8.735], [9.47, 1.322, 0.717], [9.298, 3.688, 2.468], [0.78, 7.584, 5.598], [8.176, 3.819, 10.739], [4.823, 0.659, 3.742], [8.427, 9.394, 1.206], [9.115, 10.314, 7.815], [0.824, 10.264, 3.933], [5.372, 4.688, 6.991], [0.464, 5.802, 3.172], [2.964, 2.66, 7.804], [1.483, 2.018, 5.055], [4.341, 7.547, 1.186], [3.755, 1.928, 1.277], [8.917, 7.718, 6.476], [9.884, 0.895, 5.522], [3.629, 6.053, 3.434]]}}, "structure_relaxed_by_dft": {"cubic_cell_side_angstrom": 10.932, "positions_angstrom": {"Mg": [[7.087, 2.649, 4.734], [10.518, 5.756, 0.177], [6.421, 4.898, 2.083], [2.812, 8.586, 9.918], [5.151, 9.403, 7.727], [5.398, 3.572, 9.767], [0.991, 2.688, 10.574], [0.972, 8.263, 1.414], [1.471, 10.894, 0.551], [7.133, 10.559, 5.262]], "O": [[4.498, 6.109, 2.03], [2.04, 3.13, 4.002], [6.28, 5.062, 8.333], [7.183, 8.997, 0.268], [4.907, 8.698, 2.169], [6.238, 4.056, 5.829], [10.819, 2.182, 5.268], [8.009, 0.333, 8.445], [1.919, 3.414, 8.81], [6.471, 8.398, 8.584], [8.299, 8.867, 2.747], [2.222, 1.824, 0.851], [0.18, 6.476, 4.592], [5.982, 0.041, 6.801], [9.736, 9.429, 8.944], [4.185, 3.655, 7.55], [10.501, 7.871, 6.62], [0.034, 6.647, 1.887], [10.206, 0.203, 6.956], [1.034, 9.99, 2.331], [9.765, 8.694, 0.588], [6.376, 0.792, 3.866], [6.665, 4.1, 0.273], [3.379, 1.298, 8.575], [9.787, 2.186, 2.083], [4.152, 0.703, 2.262], [2.789, 7.755, 0.83], [9.171, 4.462, 0.96], [4.164, 4.749, 4.246], [8.629, 4.521, 9.33], [8.484, 7.35, 4.947], [4.107, 3.259, 2.194], [2.096, 5.736, 3.096], [6.353, 8.649, 4.414], [10.247, 10.701, 4.35], [2.055, 6.972, 6.346], [8.355, 9.275, 6.675], [1.125, 4.653, 10.748], [10.53, 4.419, 3.181], [6.245, 2.296, 8.56], [2.205, 2.228, 6.46], [1.208, 8.894, 4.734], [10.532, 6.988, 9.69], [3.805, 4.445, 10.367], [3.918, 7.448, 4.213], [3.542, 8.343, 8.062], [8.629, 0.026, 1.202], [0.991, 9.143, 10.445], [2.488, 6.115, 8.79], [1.776, 0.542, 4.443], [8.521, 2.237, 10.706], [4.463, 6.075, 6.842], [7.047, 6.52, 2.823], [5.108, 7.551, 10.703], [7.541, 6.647, 10.078], [4.287, 10.144, 4.357], [7.812, 3.686, 3.125], [8.358, 6.554, 7.465], [3.227, 10.447, 10.51], [4.298, 2.034, 4.535], [5.471, 10.813, 9.216], [8.323, 1.255, 5.455], [4.661, 1.802, 10.859], [10.834, 1.063, 10.868]], "Si": [[3.188, 6.856, 7.497], [6.475, 0.794, 8.182], [4.83, 8.731, 3.782], [2.403, 4.783, 9.743], [7.576, 7.723, 3.661], [3.63, 3.296, 3.768], [10.478, 8.518, 10.027], [6.585, 7.976, 10.09], [4.16, 0.604, 9.825], [7.719, 5.76, 8.722], [9.457, 1.309, 0.731], [9.284, 3.682, 2.468], [0.782, 7.584, 5.59], [8.161, 3.8, 10.722], [4.797, 0.663, 3.75], [8.431, 9.365, 1.211], [9.092, 10.298, 7.79], [0.829, 10.25, 3.91], [5.364, 4.679, 6.981], [0.461, 5.794, 3.171], [2.959, 2.647, 7.794], [1.477, 2.018, 5.047], [4.327, 7.53, 1.176], [3.748, 1.938, 1.286], [8.895, 7.705, 6.462], [9.865, 0.886, 5.499], [3.625, 6.046, 3.437]]}}, "run_times": ["melt and quench on the learned potential PET-MAD-S 1.6 (with VASP's single points, to correct its pressure), 6 runs (99 to 101 atoms): 4,742 to 7,083 s each on 4 vCPUs (AMD EPYC, Intel Xeon).", "r²SCAN+rVV10 relaxation in VASP, 6 runs (99 to 101 atoms): 214 to 867 s each on 16 vCPUs (AMD EPYC, Intel Xeon).", "r²SCAN response to a field in VASP, 4 runs (99 to 101 atoms): 795 to 1,487 s each on 16 vCPUs (AMD EPYC, Intel Xeon).", "r²SCAN response to a field in VASP (again, by damped steps, as the Born charges had missed their sum rule) (99 atoms): 2,618 s on 16 vCPUs (AMD EPYC).", "r²SCAN+rVV10 force constants in VASP, 4 runs (99 to 101 atoms): 373 to 743 s each on 16 vCPUs (AMD EPYC, Intel Xeon).", "r²SCAN+rVV10 elastic constants in VASP, 6 runs (99 to 101 atoms): 732 to 1,144 s each on 16 vCPUs (AMD EPYC, Intel Xeon).", "HSE06 levels in VASP, 4 runs (99 to 101 atoms): 128 to 178 s each on 16 vCPUs (AMD EPYC).", "r²SCAN optical spectrum in VASP, 4 runs (99 to 101 atoms): 324 to 607 s each on 16 vCPUs (AMD EPYC, Intel Xeon)."]}